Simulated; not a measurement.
{"formula": "LaAuAs", "space_group": "P6_3/mmc", "property": "Bader charges", "method": {"name": "r²SCAN, with Bader's analysis of the density", "program": "our DFT code", "known_error": "In our tests on over 100 crystals, our DFT code's and VASP's mean charges of an element differed by 0.01 e in the median, and by about 0.3 e at most, in perchlorates, where our DFT code's match a calculation with all the electrons."}, "notes": ["A Bader charge is not an oxidation state: in a salt it's usually smaller, and in an alloy it also counts how the atoms share the space.", "Our own script averages the atoms' charges, and gives any maximum of the density on a bond between two like atoms of a non-metal or metalloid to those atoms.", "Electrons between the atoms, as in an electride, count as an atom's unless the density has a maximum there.", "The values leave out spin–orbit coupling."], "structure": {"cell": {"a": 4.488, "c": 16.602}, "sites": [["La", "2a", 0, 0, 0], ["La", "2b", 0, 0, 0.25], ["Au", "4f", "1/3", "2/3", 0.1527], ["As", "4f", "1/3", "2/3", 0.6081]], "relaxed_in": "r²SCAN", "starting_structure": "a calculated one from the Alexandria database"}, "values": {"mean_charges_e": {"La": 1.66, "Au": -0.81, "As": -0.85}, "mean_basin_volumes_Å3": {"La": 21.9, "Au": 24.8, "As": 25.7}}, "ground_state": {"method": "r²SCAN", "program": "our DFT code", "energy_above_hull_meV_per_atom": 75, "magnetic_order": "none"}, "run_times": {"this_property": ["Our DFT code, r²SCAN single point with Bader charges (12 atoms, 363 k-points): 40 s on 4 vCPUs (Intel Xeon)."]}}